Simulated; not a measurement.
{"formula": "ErCr4Al8", "space_group": "I4/mmm", "property": "relaxed structure and formation energy", "method": {"name": "r²SCAN", "program": "our DFT code", "known_error": "On magnetic metals in our tests, it missed measured formation enthalpies by 0.08 eV per atom and volumes by 2% on average. Its competing phases and elements may have used one too. Put on one zero, their energies agreed within 0.13 meV per atom in nine of ten, but about one magnetic run in fifty ended in another state."}, "notes": ["A learned potential took the relaxation's first steps, and DFT finished it. No distortion of lower symmetry was looked for, except any that an order of spins or orbitals brings, so the crystal may be unstable against one.", "The hull is built from a list of measured and predicted phases of these elements, in the same method. Most of those were relaxed by a learned potential and then loosely by DFT, which in a few left the potential's cell as it was.", "The states at the Fermi level are averaged over about 0.1 eV.", "A label such as Al1 counts that element's sites, in the structure's order.", "Our list of phases has no other structure of this formula, so none was compared.", "Er is calculated as trivalent, with its 4f electrons held in the core, so their moment and levels are left out. Its PAW file is pslibrary's, regenerated with an added f projector that was set by agreement with VASP.", "Holding 4f in the core leaves false steps in formation energy from one lanthanide to the next. The energy above the hull mostly cancels these steps. r²SCAN puts the magnetic metals Cr, Fe and Co too low in energy beside many of their compounds, so one that has been made can seem unstable, most of all where that element is among its competing phases. In our tests, the formation energies of CoSb, Co₂P, Zr₂Co, HfCo₂, FeGe, FeSi and Cr₃Si lay about 0.1 to 0.2 eV per atom above measured ones, but those of Pt's alloys with Cr or Fe (CrPt₃, FePt, FePt₃ and Fe₃Pt) lay about as far below. A frozen 4f shell overstates the lanthanides' contraction. In our r²SCAN tests against measured cells, insulators' volumes were typically 2% too large with Pr or Nd and 1 to 2% too small with Dy to Tm, against 0.5% too large with Y, La or Lu.", "r²SCAN can give a metal moments that are too large, or that the real one lacks, and can choose the wrong order."], "values": {"formation_energy_eV_per_atom": -0.302, "energy_above_hull_meV_per_atom": 0, "band_gap_eV": 0.0, "states_at_fermi_level_per_eV_per_atom": 0.29, "unenhanced_sommerfeld_coefficient_mJ_per_K2_per_mol_of_atoms": 0.68, "density_g_per_cm3": 4.69, "volume_Å3_per_atom": 16.09, "magnetic_order_without_4f_moments": "antiferromagnetic", "kind_of_order_is_decided_in_this_method": true, "net_moment_without_4f_moments_μB_per_formula_unit": 0.0, "dimensions_of_bonding": 3, "is_polar": false, "nearest_neighbours_Å": {"Cr–Cr": 2.59, "Cr–Al": 2.6, "Al–Al": 2.73, "Er–Al": 3.13}, "neighbours": {"Er": "12 Al (4 at 3.13 and 8 at 3.29 Å) and 8 Cr at 3.43 Å", "Cr": "2 Cr at 2.59 Å, 8 Al (4 at 2.60 and 4 at 2.74 Å) and 2 Er at 3.43 Å [icosahedron]", "Al1": "9 Al (1 at 2.73, 4 at 2.82 and 4 at 3.23 Å), 4 Cr at 2.74 Å and 1 Er at 3.13 Å", "Al2": "4 Cr at 2.60 Å, 6 Al (4 at 2.82 and 2 at 2.86 Å) and 2 Er at 3.29 Å [distorted icosahedron]"}, "lowest_mixture_of_other_formulas": [{"formula": "CrAl", "space_group": "Pm-3m", "share_of_atoms": 0.462, "formation_energy_eV_per_atom": -0.232, "structure_is_by_analogy": true}, {"formula": "CrAl3", "space_group": "I4/mmm", "share_of_atoms": 0.308, "formation_energy_eV_per_atom": -0.201, "structure_is_from": "the Materials Project"}, {"formula": "ErAl2", "space_group": "Fd-3m", "share_of_atoms": 0.231, "formation_energy_eV_per_atom": -0.58, "structure_is_from": "the Materials Project"}], "energy_above_that_mixture_meV_per_atom": 0}, "structure": {"cell": {"a": 8.986, "c": 5.182}, "sites": [["Er", "2a", 0, 0, 0], ["Cr", "8f", 0.25, 0.25, 0.25], ["Al", "8i", 0.3481, 0, 0], ["Al", "8j", 0.2752, 0.5, 0]], "relaxed_in": "r²SCAN", "before_relaxation": {"source": "a calculated one from the Materials Project", "space_group": "I4/mmm", "cell": {"a": 8.887, "c": 5.063}, "sites": [["Er", "2a", 0, 0, 0], ["Cr", "8f", 0.25, 0.25, 0.25], ["Al", "8i", 0.3353, 0, 0], ["Al", "8j", 0.2781, 0.5, 0]]}}, "notes_on_the_results": {"notes": ["The formation energy is relative to hcp Er (taken without spin, though weak 5d moments would lower it by about 20 meV per atom), antiferromagnetic bcc Cr and fcc Al."]}, "run_times": {"relaxation_and_ground_state": ["The learned potential PET-OMat, first guess at the structure, which DFT may not use (13 atoms): 8 s on 4 vCPUs (AMD EPYC).", "Our DFT code, r²SCAN single point, 6 runs (13 atoms): from 13 s (256 k-points, light settings) to 16 s (256 k-points, spin-polarised, light settings) on 4 vCPUs (AMD EPYC), summing to 84 s.", "Our DFT code, r²SCAN single point, 21 runs (spin-polarised): from 9 s (13 atoms, 256 k-points, light settings) to 37 s (26 atoms, 128 k-points, light settings) on 16 vCPUs (AMD EPYC), summing to 6.1 min.", "Our DFT code, r²SCAN relaxation, 5 runs (spin-polarised): from 13 s (13 atoms, 180 k-points, 5 steps) to 68 s (26 atoms, 120 k-points, 8 steps) on 16 vCPUs (AMD EPYC), summing to 3.0 min.", "Our DFT code, r²SCAN single point with band energies (26 atoms, 250 k-points, bands at 77 k-points, spin-polarised): 38 s on 16 vCPUs (AMD EPYC).", "Together these used 2.7 vCPU-hours."]}}